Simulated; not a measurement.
{"formula": "Ca2ScIr4Ge3", "space_group": "P-4m2", "property": "optical response and colour of a metal", "method": {"name": "r²SCAN", "program": "dft", "known_error": "In our tests on 21 metals, its reflectance near 633 nm missed the measured one by 4 percentage points in the median, but by 19 to 28 in copper, TiN and AuAl₂, and in an earlier test by 38 in VN."}, "notes": ["The spectrum is that of independent particles, without local fields or spin–orbit coupling. The free electrons' damping isn't calculated, but taken as 0.1 eV. The transitions between bands are smeared by 0.1 eV, and their lifetimes, which would smooth peaks and dips, are left out.", "A reflectance is a flat surface's at normal incidence, and the colour is that of its mirror reflection in daylight. They and ε are means over polarisations. The film is free-standing and has that mean ε, and the sunlight is AM1.5G. The sphere is far smaller than the wavelength, and a value for a range is a mean over photon energy. The dip is the lowest clear local minimum from 390 to 750 nm, and its place is only rough.", "The lowest plasmon is taken as the first energy at which ε₁ rises through zero with an ε₂ under 2, or under 5 if that zero is sharp. The strongest peak of energy loss can lie far higher. Over 8 eV ε₁ often grazes zero, so the plasmon can be many eV wide, and another zero could have counted. Its energy hasn't been tested against measurement."], "values": {"unscreened_plasma_energy_of_free_electrons_eV": 3.24, "least_unscreened_plasma_energy_over_polarisations_eV": 2.69, "polarisation_of_plasmon_and_onset": "across c", "lowest_plasmon_eV": 15.66, "interband_onset_eV": null, "reflectance_percent": {"450 nm": 47, "550 nm": 47, "633 nm": 47, "650 nm": 46}, "permittivity_at_633_nm": {"ε1": 6.1, "ε2": 16}, "dip_in_reflectance": {"wavelength_nm": 490, "reflectance_percent": 42}, "interband_ε2": {"0.5 eV": 46, "0.75 eV": 31, "1 eV": 21, "1.25 eV": 20, "1.5 eV": 19, "2 eV": 16, "3 eV": 13, "5 eV": 7.5}, "colour_CIELAB": {"L*": 74, "a*": 2, "b*": 0, "C*": 2}, "sunlight_absorbed_by_an_opaque_piece_percent": 50, "daylight_through_a_10_nm_film_percent": 29, "width_of_hyperbolic_range_eV": 0.0, "absorption_of_a_small_sphere_in_water_um2_per_um3": {"400 to 700 nm": 14, "700 to 1350 nm": 6.0}, "mean_interband_ε2_from_800_to_2500_nm": 27}, "structure": {"cell": {"a": 4.129, "c": 10.85}, "sites": [["Ca", "2g", 0, 0.5, 0.2653], ["Sc", "1a", 0, 0, 0], ["Ir", "1c", 0.5, 0.5, 0.5], ["Ir", "1d", 0, 0, 0.5], ["Ir", "2g", 0, 0.5, 0.8534], ["Ge", "1b", 0.5, 0.5, 0], ["Ge", "2g", 0, 0.5, 0.6245]], "relaxed_in": "r²SCAN", "starting_structure": "a calculated one from the Alexandria database"}, "ground_state": {"method": "r²SCAN", "program": "dft", "energy_above_hull_meV_per_atom": 25, "magnetic_order": "none"}, "notes_on_the_results": {"notes": ["The free electrons' plasma energy is 3.24 eV (3.5 across c and 2.7 along c). The plasmon is given for light polarised across c, where the crystal conducts best. That polarisation's ε₁ first rises through zero at 0.87 eV, but with an ε₂ of 18 that is too damped to count as a plasmon. The lowest zero that is sharp, or has little loss, is the plasmon at 15.66 eV.", "Up to 8 eV, the mean ε₂ of the transitions between bands has a local peak of 48 at 0.5 eV. For light polarised across c, the ε₂ of the transitions between bands is already over 1 at 0.3 eV, the lowest energy that is looked at, so no onset is given. A clear window, in which it stays under 1 just above the plasmon, is looked for only where the plasmon lies under 5 eV.", "At 633 nm, by axis, ε is 9.8 + 16i across c and −1.4 + 15i along c. Depending on the polarisation, it reflects 45% across c and 51% along c, a contrast of 6 points.", "The absorption of a small sphere of it in water has no strong, clear peak between 0.5 and 5 eV, but rises to 56 μm² per μm³ by 5 eV. The sphere's plasmon needs ε₁ near −3.5 and a small ε₂.", "From 1.13 eV to 2.22 eV, ε₁ is negative for one polarisation and positive for another, and that is the widest of several such stretches. But to count as hyperbolic it has to be larger in size than ε₂ in both, and no such range is 0.05 eV wide. Within that stretch it comes nearest at 1.64 eV, where ε is 8.3 + 15i across c and −7.7 + 20i along c."]}, "run_times": {"this_property": ["r²SCAN single point with independent-particle optics (10 atoms, 324 k-points, 162-point k-mesh for the optics, 164 bands, k·p interpolation between the k-points): 2.0 min on 4 vCPUs (AMD EPYC)."]}}